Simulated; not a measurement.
{"formula": "Zr2MoGa", "space_group": "P4/mmm", "property": "optical response and colour of a metal", "method": {"name": "r²SCAN", "program": "dft", "known_error": "In our tests on 21 metals, its reflectance near 633 nm missed the measured one by 4 percentage points in the median, but by 19 to 28 in copper, TiN and AuAl₂, and in an earlier test by 38 in VN."}, "notes": ["The spectrum is that of independent particles, without local fields or spin–orbit coupling. The free electrons' damping isn't calculated, but taken as 0.1 eV. The transitions between bands are smeared by 0.1 eV, and their lifetimes, which would smooth peaks and dips, are left out.", "A reflectance is a flat surface's at normal incidence, and the colour is that of its mirror reflection in daylight. They and ε are means over polarisations. The film is free-standing and has that mean ε, and the sunlight is AM1.5G. The sphere is far smaller than the wavelength, and a value for a range is a mean over photon energy. The dip is the lowest clear local minimum from 390 to 750 nm, and its place is only rough.", "The lowest plasmon is taken as the first energy at which ε₁ rises through zero with an ε₂ under 2, or under 5 if that zero is sharp. The strongest peak of energy loss can lie far higher. Over 8 eV ε₁ often grazes zero, so the plasmon can be many eV wide, and another zero could have counted. Its energy hasn't been tested against measurement."], "structure": {"cell": {"a": 4.584, "c": 3.542}, "sites": [["Zr", "2e", 0, 0.5, 0.5], ["Mo", "1a", 0, 0, 0], ["Ga", "1c", 0.5, 0.5, 0]], "relaxed_in": "r²SCAN", "starting_structure": "a calculated one from the Alexandria database"}, "values": {"unscreened_plasma_energy_of_free_electrons_eV": 4.4, "least_unscreened_plasma_energy_over_polarisations_eV": 3.82, "polarisation_of_plasmon_and_onset": "along c", "lowest_plasmon_eV": 16.95, "interband_onset_eV": null, "reflectance_percent": {"450 nm": 58, "550 nm": 53, "633 nm": 51, "650 nm": 50}, "permittivity_at_633_nm": {"ε1": 11, "ε2": 21}, "dip_in_reflectance": {"wavelength_nm": 660, "reflectance_percent": 50}, "interband_ε2": {"0.5 eV": 58, "0.75 eV": 40, "1 eV": 25, "1.25 eV": 24, "1.5 eV": 24, "2 eV": 22, "3 eV": 28, "5 eV": 9.2}, "colour_CIELAB": {"L*": 78, "a*": 1, "b*": -5, "C*": 5}, "sunlight_absorbed_by_an_opaque_piece_percent": 43, "daylight_through_a_10_nm_film_percent": 18, "width_of_hyperbolic_range_eV": 0.0, "absorption_of_a_small_sphere_in_water_um2_per_um3": {"400 to 700 nm": 8.6, "700 to 1350 nm": 5.1}, "mean_interband_ε2_from_800_to_2500_nm": 32}, "ground_state": {"method": "r²SCAN", "program": "dft", "energy_above_hull_meV_per_atom": 93, "magnetic_order": "none"}, "notes_on_the_results": {"notes": ["The free electrons' plasma energy is 4.40 eV (3.8 across c and 5.4 along c). The plasmon is given for light polarised along c, where the crystal conducts best. That polarisation's ε₁ first rises through zero at 1.30 eV, but with an ε₂ of 28 that is too damped to count as a plasmon. The lowest zero that is sharp, or has little loss, is the plasmon at 16.95 eV.", "Up to 8 eV, the mean ε₂ of the transitions between bands has a local peak of 31 at 2.8 eV. For light polarised along c, the ε₂ of the transitions between bands is already over 1 at 0.3 eV, the lowest energy that is looked at, so no onset is given. A clear window, in which it stays under 1 just above the plasmon, is looked for only where the plasmon lies under 5 eV.", "The absorption of a small sphere of it in water has no strong, clear peak between 0.5 and 5 eV, but rises to 55 μm² per μm³ by 5 eV. The sphere's plasmon needs ε₁ near −3.5 and a small ε₂.", "From 1.47 eV to 1.83 eV, ε₁ is negative for one polarisation and positive for another, and that is the widest of several such stretches. But to count as hyperbolic it has to be larger in size than ε₂ in both, and no such range is 0.05 eV wide. Within that stretch it comes nearest at 1.68 eV, where ε is 11 + 19i across c and −1.7 + 24i along c."]}, "run_times": {"this_property": ["r²SCAN single point with independent-particle optics (4 atoms, 768 k-points, 384-point k-mesh for the optics, 64 bands, k·p interpolation between the k-points): 74 s on 4 vCPUs (Intel Xeon)."]}}